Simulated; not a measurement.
{"formula": "Sc8SnS4", "space_group": "I4/m", "property": "orbital make-up of the electronic states", "method": {"name": "r²SCAN, with Löwdin's projections of the states", "program": "our DFT code", "known_error": "In our tests on 61 crystals, our DFT code and VASP agreed within 0.05 eV on a centre and 1 point on a share nine times in ten, but another choice of orbitals often changes a share by 10 to 60% of itself, and typically moves a centre by 0.1 eV, or by 0.3 for an early metal's d and 0.7 for a metal's p."}, "notes": ["Our DFT code projects the states on free atoms' orbitals, made orthogonal by Löwdin's method, and our own script averages over energy, so counts and shares are approximate.", "A shell's centre is the mean energy of the middle 80% of its filled states, over all its element's atoms, and its marks are the means around their 10% and 90% points. Its count includes its share of the bonds, so a formally empty shell has one too.", "Energies are from the Fermi level, and states are counted down to −17 eV. A shell may have gaps between its marks, so its centre is a mean and needn't be a level. Weight in a distant band can pull a mark far out, and the centre too.", "Densities of states are of both spins, and are converged to about 5%, except beside narrow peaks and in dips. Those at the Fermi level are averaged over about 0.1 eV, so beside a steep edge they take in its tail.", "The rest of the states lies in shells that aren't named, such as most elements' outer s, or in no orbital, as between the atoms. Most metals' empty p shells aren't projected on, so their neighbours' counts and shares take in part of that weight.", "The d shell of Sc is wide enough to take in part of the neighbours' states, so its weight in the filled states and at the Fermi level can be too high.", "These states are calculated without spin–orbit coupling, which would split Sn 5p."], "structure": {"cell": {"a": 12.139, "c": 3.637}, "sites": [["Sc", "8h", 0.0471, 0.3476, 0], ["Sc", "8h", 0.3334, 0.3712, 0], ["Sn", "2a", 0, 0, 0], ["S", "8h", 0.1553, 0.6893, 0]], "relaxed_in": "r²SCAN", "starting_structure": "a calculated one from the Alexandria database"}, "values": {"filled_shells": {"Sc 3d": {"electrons_per_atom": 2.0, "centre_eV": -2.07, "lower_mark_eV": -7.3, "upper_mark_eV": -0.3}, "Sn 5s": {"electrons_per_atom": 1.5, "centre_eV": -7.81, "lower_mark_eV": -8.7, "upper_mark_eV": -5.5}, "Sn 5p": {"electrons_per_atom": 3.3, "centre_eV": -2.6, "lower_mark_eV": -4.3, "upper_mark_eV": -1.5}, "S 3p": {"electrons_per_atom": 4.7, "centre_eV": -5.43, "lower_mark_eV": -6.6, "upper_mark_eV": -4.2}}, "states_at_the_fermi_level_per_eV_per_atom": 0.42, "mean_states_per_eV_per_atom_in_ranges_from_the_fermi_level": {"−1.5 to 0 eV": 0.63, "−0.3 to 0 eV": 0.46, "0 to 0.3 eV": 0.57, "0 to 1.5 eV": 0.91}, "shares_at_the_fermi_level_percent": {"Sc 3d": 82, "Sn 5p": 3, "S 3p": 3, "the rest": 12}, "states_at_the_fermi_level_per_eV_per_atom_of_its_element": {"Sc 3d": 0.56, "Sn 5s": 0.018, "Sn 5p": 0.18, "S 3p": 0.037}}, "ground_state": {"method": "r²SCAN", "program": "our DFT code", "energy_above_hull_meV_per_atom": 105, "magnetic_order": "none"}, "notes_on_the_results": {"notes": ["Within 1.5 eV of the Fermi level the density of states, per eV and atom and averaged over about 0.1 eV, is highest (1.41) at +1.45 eV. Within 1.5 eV of the Fermi level it is lowest (0.24) at −1.40 eV."]}, "run_times": {"this_property": ["Our DFT code, r²SCAN single point with density of states (13 atoms, 10×10×10 k-mesh, 19×19×19 k-mesh for the density of states): 2.5 min on 16 vCPUs (Intel Xeon)."]}}